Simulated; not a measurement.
{"formula": "MgVRuIr", "space_group": "F-43m", "property": "relaxed structure and formation energy", "method": {"name": "r²SCAN", "program": "dft", "known_error": "On alloys and other crystals with few anions or none in our tests, it missed measured formation enthalpies by 0.05 eV per atom and volumes by 1.5% on average. Its competing phases and elements may have used any of our builds. Put on one zero, their energies agreed within 0.13 meV per atom in nine of ten, but about one magnetic run in fifty ended in another state."}, "notes": ["A learned potential took the relaxation's first steps, and DFT finished it. No distortion of lower symmetry was looked for, except any that an order of spins or orbitals brings, so the crystal may be unstable against one.", "The values with spin–orbit coupling rest on a further run, with no atom moved. All the others leave it out.", "The hull is built from a list of measured and predicted phases of these elements, in the same method. Most of those were relaxed by a learned potential and then loosely by DFT, which in a few left the potential's cell as it was.", "In our tests the cohesive energies of 22 transition metals missed by 0.4 eV per atom on average, and a compound carries its elements' errors in proportion.", "The states at the Fermi level are averaged over about 0.1 eV.", "Our list of phases has no other structure of this formula, so none was compared."], "values": {"formation_energy_eV_per_atom": -0.453, "energy_above_hull_meV_per_atom": 0, "cohesive_energy_eV_per_atom": 5.4, "band_gap_eV": 0.0, "states_at_fermi_level_per_eV_per_atom": 0.09, "unenhanced_sommerfeld_coefficient_mJ_per_K2_per_mol_of_atoms": 0.22, "density_g_per_cm3": 11.07, "volume_Å3_per_atom": 13.83, "magnetic_order": "none", "formation_energy_with_spin_orbit_eV_per_atom": -0.448, "band_gap_with_spin_orbit_eV": 0.0, "states_at_fermi_level_with_spin_orbit_per_eV_per_atom": 0.09, "dimensions_of_bonding": 3, "is_polar": false, "nearest_neighbours_Å": {"Mg–Ru": 2.62, "V–Ir": 2.62, "V–Ru": 2.62}, "neighbours": {"Mg": "4 Ru at 2.62 Å, 4 Ir at 2.62 Å and 6 V at 3.02 Å", "V": "4 Ru at 2.62 Å, 4 Ir at 2.62 Å and 6 Mg at 3.02 Å", "Ru": "4 Mg at 2.62 Å, 4 V at 2.62 Å and 6 Ir at 3.02 Å", "Ir": "4 V at 2.62 Å, 4 Mg at 2.62 Å and 6 Ru at 3.02 Å"}, "lowest_mixture_of_other_formulas": [{"formula": "Mg2VIr3", "space_group": "Cmmm", "share_of_atoms": 0.5, "formation_energy_eV_per_atom": -0.529, "structure_is_by_analogy": true}, {"formula": "MgV2Ru3", "space_group": "P4/mmm", "share_of_atoms": 0.5, "formation_energy_eV_per_atom": -0.361, "structure_is_from": "OQMD"}], "energy_above_that_mixture_meV_per_atom": -8}, "structure": {"cell": {"a": 6.048}, "sites": [["Mg", "4a", 0, 0, 0], ["V", "4b", 0.5, 0.5, 0.5], ["Ru", "4c", 0.25, 0.25, 0.25], ["Ir", "4d", 0.75, 0.75, 0.75]], "relaxed_in": "r²SCAN", "before_relaxation": {"source": "a calculated one from the Open Quantum Materials Database", "space_group": "F-43m", "cell": {"a": 6.074}, "sites": [["Mg", "4a", 0, 0, 0], ["V", "4b", 0.5, 0.5, 0.5], ["Ru", "4c", 0.25, 0.25, 0.25], ["Ir", "4d", 0.75, 0.75, 0.75]]}}, "notes_on_the_results": {"notes": ["The formation energy is relative to hcp Mg, bcc V, hcp Ru and fcc Ir.", "No lower state came from starting with parallel spins.", "It has no gap, as the valence and conduction bands overlap, by at least 0.42 eV.", "With spin–orbit coupling it has no gap, as the valence and conduction bands overlap by at least 0.25 eV. Without it there is none, as they overlap by at least 0.42 eV. The two overlaps come from different k-points, so a change in them needn't all be the coupling's."]}, "run_times": {"relaxation_and_ground_state": ["The learned potential PET-OMat, first guess at the structure, which DFT may not use (4 atoms): 16 s on 4 vCPUs (AMD EPYC).", "r²SCAN single point, 4 runs (4 atoms): from 6 s (8×8×8 k-mesh, light settings) to 8 s (8×8×8 k-mesh, spin-polarised, light settings) on 4 vCPUs (AMD EPYC), summing to 27 s.", "r²SCAN relaxation, 2 runs (4 atoms): 8 s (9×9×9 k-mesh, 5 steps) and 20 s (16×16×16 k-mesh, 4 steps) on 4 vCPUs (AMD EPYC).", "r²SCAN single point with band energies, 3 runs (4 atoms, 9×9×9 k-mesh): from 5 s (bands at 9 k-points) to 15 s (bands at 414 k-points) on 4 vCPUs (AMD EPYC), summing to 29 s.", "r²SCAN single point with density of states (4 atoms, 14×14×14 k-mesh): 14 s on 4 vCPUs (AMD EPYC).", "r²SCAN+SOC single point with density of states (4 atoms, 14×14×14 k-mesh): 14 s on 16 vCPUs (AMD EPYC).", "r²SCAN+SOC single point with band energies (4 atoms, 14×14×14 k-mesh, bands at 9 k-points): 18 s on 4 vCPUs (AMD EPYC).", "Together these used 13 vCPU-minutes."]}}